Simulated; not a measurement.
{"formula": "MnGeS3", "space_group": "P2_1/c", "property": "lattice thermal conductivity", "of": {"temperature_K": 300}, "method": {"name": "the phonons' Boltzmann equation with three-phonon, four-phonon and isotope scattering but none by spins, and wave-like tunnelling between branches, on forces from r²SCAN+rVV10", "program": "The DFT code, phono3py 4.13 and FourPhonon 1.3, with our own scripts for the force constants", "known_error": "In our test of r²SCAN+rVV10 near 300 K on 14 crystals of layers or chains, and none of molecules, it was typically a factor of 1.4 from the measured value, and mostly too high. None of those was a metal or a magnet, or held hydrogen."}, "notes": ["The crystal is taken as perfectly ordered, and any mixing of its elements on one kind of site, as in a solid solution, would usually lower the conductivity, and greatly if their masses differ widely.", "The conductivity is a mean over directions, for the perfect lattice as it is at 0 K, whether or not that survives to this temperature.", "The force constants were fitted to the forces in 36 randomly displaced supercells, with Born charges found by perturbation theory with PBEsol+U, on the crystal as relaxed in that, with a U of 3.9 eV on Mn.", "Across weak bonds the value is the least sure: in three layered crystals, other random supercells moved it by 11 to 24%, and the ratio of the best direction to the worst by up to 37%.", "The forces are those of the antiferromagnetic state that was calculated, at 0 K. Heat that the spins carry is left out, and so is their scattering of phonons. That scattering would lower the lattice's part, above all where the spins are disordered. In our test at 300 K, MnF₂, MnO and MnTe, and NiO and Fe₂O₃ with a U, came out at 0.7 to 1.4 times their measured conductivities, but Cr₂O₃ at 3.4 times.", "The strongest bonds set the cubic forces' share, which says little of a loosely held atom.", "The carriers' medians are weighted by the heat that each mode carries, and that of the free path needn't be the product of the other two. These medians follow whichever modes still carry the heat, so more scattering can raise them.", "The carriers' speed along a direction is only its part that way, and the figures that name no direction are of the mean.", "Branches are counted from the lowest at each wavevector.", "The phonons' mesh has 343 wavevectors, and a listed mode's share of the heat is that of all its equivalent wavevectors together. The modes nearest Γ also stand for the longer waves that the mesh misses, so their shares, and those of the lowest frequencies, depend on the mesh.", "Tunnelling between branches is in the conductivity, and is left out of the shares of the heat and of the medians.", "An element's sites are numbered in the order in which the structure lists them.", "The heat capacity and the diffusivity too are the vibrations' alone.", "Wavevectors q are in the reciprocal axes of the conventional cell.", "The remaining notes are on the crystal's structure and ground state.", "A non-collinear magnetic order, of which none was calculated, may be lower.", "Without a U, the gap in r²SCAN+rVV10 of a compound with moments on an open d shell can be several times too narrow.", "r²SCAN+rVV10 can choose the wrong magnetic order, or give one to a crystal that really has none."], "caution": "The crystal's structure or ground state is in some doubt; see the notes after the results.", "values": {"conductivity_W_per_m_K": 1.9, "conductivity_by_axis_W_per_m_K": {"a": 0.82, "b": 0.98, "c": 3.9}, "principal_conductivities_W_per_m_K": [0.8, 0.98, 3.9], "isotopically_pure_conductivity_W_per_m_K": 1.9, "conductivity_in_100_nm_grains_W_per_m_K": 1.4, "conductivity_by_axis_within_one_100_nm_grain_W_per_m_K": {"a": 0.5, "b": 0.75, "c": 2.9}, "frequency_below_which_heat_is_carried_in_100_nm_grains_cm-1": {"50%": 45, "90%": 164}, "percent_of_heat_by_the_lowest_three_branches_in_100_nm_grains": 67, "lattice_thermal_diffusivity_mm2_per_s": 1.2, "isochoric_heat_capacity_MJ_per_m3_K": 1.55, "heat_carriers": {"median_free_path_nm": 34, "median_speed_km_per_s": 1.9, "median_lifetime_ps": 11, "percent_of_heat_capacity_that_carries_half_the_heat": 0.74}, "heat_carriers_along_the_best_direction": {"median_speed_km_per_s": 2.3, "median_lifetime_ps": 9.6, "percent_of_heat_capacity_that_carries_half_the_heat": 0.53}, "heat_carriers_along_the_worst_direction": {"median_speed_km_per_s": 1.6, "median_lifetime_ps": 33, "percent_of_heat_capacity_that_carries_half_the_heat": 0.11}, "frequency_below_which_heat_is_carried_cm-1": {"50%": 42, "90%": 129}, "percent_of_heat_by_frequency_cm-1": {"0 to 50": 71, "50 to 100": 15, "100 to 150": 5, "150 to 200": 3, "200 to 250": 1, "250 to 300": 1, "over 300": 4}, "percent_of_heat_by_branch": {"1": 18, "2": 21, "3": 36, "4": 3, "5": 1, "6": 1, "7 to 60": 20}, "modes_that_carry_the_most_heat": [{"branch": 3, "at": "q = (0, 0, 1/7)", "equivalent_wavevectors": 2, "frequency_cm-1": 40, "speed_km_per_s": 5.1, "lifetime_ps": 21, "percent_of_heat": 3.5}, {"branch": 3, "at": "q = (0, 1/7, 1/7)", "equivalent_wavevectors": 4, "frequency_cm-1": 42, "speed_km_per_s": 4.8, "lifetime_ps": 15, "percent_of_heat": 3.4}, {"branch": 3, "at": "q = (1/7, 0, 0)", "equivalent_wavevectors": 2, "frequency_cm-1": 15, "speed_km_per_s": 2.6, "lifetime_ps": 83, "percent_of_heat": 2.7}, {"branch": 3, "at": "q = (1/7, 0, −1/7)", "equivalent_wavevectors": 2, "frequency_cm-1": 42, "speed_km_per_s": 5.0, "lifetime_ps": 18, "percent_of_heat": 2.3}, {"branch": 2, "at": "q = (0, 0, 1/7)", "equivalent_wavevectors": 2, "frequency_cm-1": 16, "speed_km_per_s": 2.5, "lifetime_ps": 48, "percent_of_heat": 2.0}, {"branch": 3, "at": "q = (1/7, 1/7, 1/7)", "equivalent_wavevectors": 4, "frequency_cm-1": 43, "speed_km_per_s": 4.4, "lifetime_ps": 12, "percent_of_heat": 1.9}, {"branch": 2, "at": "q = (0, 1/7, 1/7)", "equivalent_wavevectors": 4, "frequency_cm-1": 19, "speed_km_per_s": 2.3, "lifetime_ps": 37, "percent_of_heat": 1.9}, {"branch": 3, "at": "q = (1/7, 1/7, −1/7)", "equivalent_wavevectors": 4, "frequency_cm-1": 44, "speed_km_per_s": 4.6, "lifetime_ps": 9.8, "percent_of_heat": 1.8}], "heat_capacity_weighted_anharmonic_linewidth_percent_of_frequency": 2.6, "cubic_forces_at_classical_thermal_displacements_percent_of_harmonic": 18, "four_phonon_percent_of_heat_carrying_phonons_scattering": 13, "tunnelling_percent_of_conductivity": 8}, "structure": {"cell": {"a": 8.57, "b": 8.349, "c": 6.698, "beta": 93.41}, "sites": [["Mn", "4e", 0.011, 0.066, 0.2147], ["Ge", "4e", 0.3041, 0.6971, 0.4934], ["S", "4e", 0.0816, 0.6631, 0.9577], ["S", "4e", 0.2148, 0.0532, 0.9764], ["S", "4e", 0.4651, 0.7544, 0.7534]], "relaxed_in": "r²SCAN+rVV10", "starting_structure": "a calculated one from the Open Quantum Materials Database"}, "ground_state": {"method": "r²SCAN+rVV10", "program": "dft", "energy_above_hull_meV_per_atom": 62, "magnetic_order": "antiferromagnetic"}, "notes_on_the_results": {"notes": ["The direction of the lowest principal value lies 1° from the normal to b and c.", "The conductivity would be 18% higher without four-phonon scattering, and 1% lower in the relaxation-time approximation.", "Our own correction for the longest sound waves, which phono3py's mesh samples poorly, gives 13% of the conductivity.", "The grains' walls are taken to scatter every phonon. The conductivity in grains includes 0.16 W/(m K) of tunnelling, which was calculated again with the walls' scattering added to the modes' widths. The values by axis within one grain include tunnelling.", "Tunnelling isn't calculated again for the mean values without four-phonon scattering and with one isotope of each element, but is held at 0.16 W/(m K).", "By the fitted force constants, the lowest optical mode at Γ is 47 cm⁻¹, with 67% of its kinetic energy on S (62% on S3) and 32% on Ge; and the lowest mode of the waves that double the cell, at q = (1/2, 1/2, 0), is 23 cm⁻¹, with 46% of its kinetic energy on S (21% on S3 and 13% on S2), 39% on Ge and 15% on Mn. Under 40 cm⁻¹ the fit can be off by tens of cm⁻¹, and can hide a weak instability. A mode can be low because its atoms are heavy, so these shares needn't show which atom is held most loosely.", "A separate calculation of its harmonic spectrum, by frozen waves, found no imaginary mode at its own wavevectors.", "The remaining notes are on the crystal's structure and ground state.", "The crystal's relaxation moved far from the starting structure."]}, "run_times": {"this_property": ["Drawing of randomly displaced supercells: 2 s on 4 vCPUs (AMD EPYC).", "r²SCAN+rVV10 single point, 40 runs (spin-polarised): from 29 s (120 atoms, 2 k-points) to 4.1 min (200 atoms, 2×2×2 k-mesh) on 16 vCPUs, summing to 52 min.", "PBEsol+U single point (40 atoms, 12 k-points, spin-polarised): 12 s on 16 vCPUs (AMD EPYC).", "PBEsol+U relaxation, 2 runs (40 atoms, spin-polarised): 26 s (48 k-points, 2 steps) and 30 s (12 k-points, 8 steps) on 16 vCPUs (AMD EPYC).", "PBEsol+U single point with band energies, 3 runs (40 atoms, 48 k-points, spin-polarised): from 42 s (bands at 20 k-points) to 66 s (bands at 47 k-points) on 16 vCPUs (AMD EPYC), summing to 2.8 min.", "PBEsol+U DFPT permittivity and Born charges with their ground state (40 atoms, 16 k-points, further k-points of its own for the field's response, spin-polarised): 4.4 min on 16 vCPUs (AMD EPYC).", "phono3py and FourPhonon, phonon Boltzmann transport with three-phonon scattering and randomly sampled four-phonon processes, after a fit of force constants to given forces (20 atoms, 343 three-phonon q-points): 6.6 min on 16 vCPUs (AMD EPYC).", "Together these used 18 vCPU-hours."]}}